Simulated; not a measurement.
{"formula": "HfTi4Cu", "space_group": "P4/mmm", "property": "relaxed structure and formation energy", "method": {"name": "r²SCAN", "program": "dft", "known_error": "On alloys and other crystals with few anions or none in our tests, it missed measured formation enthalpies by 0.05 eV per atom and volumes by 1.5% on average. Its competing phases and elements may have used any of our builds. Put on one zero, their energies agreed within 0.13 meV per atom in nine of ten, but about one magnetic run in fifty ended in another state."}, "notes": ["A learned potential took the relaxation's first steps, and DFT finished it. No distortion of lower symmetry was looked for, except any that an order of spins or orbitals brings, so the crystal may be unstable against one.", "The values with spin–orbit coupling rest on a further run, with no atom moved. All the others leave it out.", "The hull is built from a list of measured and predicted phases of these elements, in the same method. Most of those were relaxed by a learned potential and then loosely by DFT, which in a few left the potential's cell as it was.", "In our tests the cohesive energies of 22 transition metals missed by 0.4 eV per atom on average, and a compound carries its elements' errors in proportion.", "The states at the Fermi level are averaged over about 0.1 eV.", "A label such as Ti1 counts that element's sites, in the structure's order.", "The formation energy is relative to hcp Hf, ω-Ti (lower in r²SCAN than its usual form) and fcc Cu.", "Our list of phases has no other structure of this formula, so none was compared."], "values": {"formation_energy_eV_per_atom": 0.005, "energy_above_hull_meV_per_atom": 73, "cohesive_energy_eV_per_atom": 4.83, "band_gap_eV": 0.0, "states_at_fermi_level_per_eV_per_atom": 0.95, "unenhanced_sommerfeld_coefficient_mJ_per_K2_per_mol_of_atoms": 2.24, "density_g_per_cm3": 7.02, "volume_Å3_per_atom": 17.09, "magnetic_order": "none", "formation_energy_with_spin_orbit_eV_per_atom": 0.003, "band_gap_with_spin_orbit_eV": 0.0, "states_at_fermi_level_with_spin_orbit_per_eV_per_atom": 0.92, "dimensions_of_bonding": 3, "is_polar": false, "nearest_neighbours_Å": {"Ti–Cu": 2.69, "Ti–Ti": 2.84, "Hf–Hf": 2.94}, "neighbours": {"Hf": "4 Hf at 2.94 Å and 8 Ti at 3.10 Å [cuboctahedron]", "Ti1": "4 Cu at 2.69 Å and 9 Ti (4 at 2.84, 4 at 2.94 and 1 at 3.42 Å)", "Ti2": "8 Ti (4 at 2.84 and 4 at 2.94 Å) and 4 Hf at 3.10 Å [cuboctahedron]", "Cu": "8 Ti at 2.69 Å and 4 Cu at 2.94 Å [cuboctahedron]"}, "lowest_mixture_of_other_formulas": [{"formula": "Ti", "share_of_atoms": 0.5}, {"formula": "Hf2Cu", "space_group": "I4/mmm", "share_of_atoms": 0.25, "formation_energy_eV_per_atom": -0.153, "structure_is_from": "the Materials Project"}, {"formula": "Ti2Cu", "space_group": "I4/mmm", "share_of_atoms": 0.25, "formation_energy_eV_per_atom": -0.117, "structure_is_from": "the Materials Project"}], "energy_above_that_mixture_meV_per_atom": 73}, "structure": {"cell": {"a": 2.938, "c": 11.88}, "sites": [["Hf", "1a", 0, 0, 0], ["Ti", "2g", 0, 0, 0.356], ["Ti", "2h", 0.5, 0.5, 0.1932], ["Cu", "1d", 0.5, 0.5, 0.5]], "relaxed_in": "r²SCAN", "before_relaxation": {"source": "a calculated one from the Alexandria database", "space_group": "P4/mmm", "cell": {"a": 2.955, "c": 11.861}, "sites": [["Hf", "1a", 0, 0, 0], ["Ti", "2g", 0, 0, 0.3535], ["Ti", "2h", 0.5, 0.5, 0.1915], ["Cu", "1d", 0.5, 0.5, 0.5]]}}, "notes_on_the_results": {"notes": ["No lower state came from starting with parallel or opposed spins."]}, "run_times": {"relaxation_and_ground_state": ["The learned potential PET-MAD, first guess at the structure, which DFT may not use (6 atoms): 19 s on 4 vCPUs (Intel Xeon).", "r²SCAN single point, 17 runs: from 7 s (6 atoms, 288 k-points, light settings) to 30 s (12 atoms, 144 k-points, spin-polarised, light settings) on 4 vCPUs, summing to 4.5 min.", "r²SCAN relaxation (6 atoms, 392 k-points, 6 steps): 17 s on 4 vCPUs (AMD EPYC).", "r²SCAN relaxation (6 atoms, 864 k-points, 4 steps): 10 s on 16 vCPUs (AMD EPYC).", "r²SCAN single point with band energies (6 atoms, 484 k-points, bands at 207 k-points): 16 s on 4 vCPUs (AMD EPYC).", "r²SCAN single point with density of states (6 atoms, 200 k-points, 1,600-point k-mesh for the density of states): 9 s on 4 vCPUs (AMD EPYC).", "r²SCAN+SOC single point with density of states (6 atoms, 200 k-points, 1,600-point k-mesh for the density of states): 11 s on 16 vCPUs (AMD EPYC).", "Together these used 27 vCPU-minutes."]}}